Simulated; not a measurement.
{"formula": "Na2RuCl6", "space_group": "P2_1/c", "property": "refractive index and optical absorption", "method": {"name": "r²SCAN by independent particles, moved to HSE06's gap, without excitons, local fields, phonons or spin–orbit coupling", "program": "dft", "known_error": "We have no test on magnets, and in our tests on 54 other crystals with direct gaps over 1.2 eV, it missed the refractive index measured below the gap by 3% on average."}, "notes": ["The onsets share the error of HSE06's gap. In our one test on a magnet of a 4d or 5d metal HSE06's gap was about 2 eV wider than the measured one, and in 44 magnetic insulators of 3d metals it missed by 0.7 eV on average.", "The remaining notes are on the crystal's structure and ground state.", "r²SCAN can choose the wrong magnetic order, or give one to a crystal that really has none."], "caution": "Some of these results are doubtful; see the notes after them.", "values": {"refractive_index_at_long_wavelengths": 2.0, "electronic_permittivity": 4.01, "refractive_index_at_589_nm": 1.87, "refractive_index_at_589_nm_by_polarisation": {"at 12° from a": 1.66, "at 20° from c": 1.96, "along b": 2.06}, "birefringence_at_long_wavelengths": 0.028, "birefringence_at_589_nm": 0.403, "abbe_number": null, "onset_of_direct_absorption_at_1_per_μm_eV": 1.92, "onset_above_band_gap_eV": 0.0, "onset_of_direct_absorption_at_10_per_μm_eV": 1.99, "direct_absorption_at_589_nm_per_μm": 11, "efficiency_of_an_ideal_solar_cell_0.5_μm_thick_by_direct_absorption_percent": 20.0}, "structure": {"cell": {"a": 6.547, "b": 6.86, "c": 11.172, "beta": 122.4}, "sites": [["Na", "4e", 0.3054, 0.1004, 0.7717], ["Ru", "2a", 0, 0, 0], ["Cl", "4e", 0.1081, 0.0268, 0.2361], ["Cl", "4e", 0.2205, 0.713, 0.0552], ["Cl", "4e", 0.3461, 0.1828, 0.0566]], "relaxed_in": "r²SCAN", "starting_structure": "a calculated one from the Alexandria database"}, "ground_state": {"method": "r²SCAN", "program": "dft", "energy_above_hull_meV_per_atom": 0, "magnetic_order": "antiferromagnetic", "kind_of_order_is_decided_in_this_method": false}, "notes_on_the_results": {"notes": ["Every transition is moved up by 1.40 eV, which makes the least direct gap 1.92 eV, as in HSE06. That is also its band gap.", "The transition across r²SCAN's least direct gap is forbidden or nearly so: its Kane energy 2|p|²/m is under 0.01 eV. No transition at that point up to 3.0 eV higher has a mean Kane energy of 1 eV. But absorption is strong just above that gap, so the transition across the least direct gap doesn't describe the edge.", "Up to 9 eV, the mean ε₂, smoothed by 0.1 eV, has 5 peaks, of which the lowest in energy and the most prominent are 1.7 at 2.0 eV, 3.4 at 3.6 eV, 3.9 at 5.6 eV and 4.2 at 7.0 eV.", "Light of 589 nm lies above the direct gap, so the index there is the real part of a complex one, which we haven't tested and which can change fast with the wavelength. The mean index doesn't rise from 656 nm to 486, where it is 2.38 and 2.12, so it has no Abbe number.", "Sunlight (AM1.5G) offers 16.5 mA/cm² above the band gap of 1.92 eV, of which a film 500 nm thick on a mirror, with no reflection at its front, absorbs 13.5. With only the radiative loss of a perfect absorber with that gap, a film's efficiency would be 20.0%. That is as uncertain as the absorption near the edge.", "The shift exceeds the gap that it corrects, so the strength of the absorption near the edge is uncertain. Where that absorption is strong, the index is uncertain too, even at long wavelengths. In a magnet one shift for all transitions is crude, and those within an ion's own shell, which colour many such crystals, are missing.", "The remaining notes are on the crystal's structure and ground state.", "The magnetic order is undecided, since the lowest states are too close to rank with confidence.", "The gap depends on the order: in r²SCAN and on the same k-points, another state, with a net moment of 2.0 μB per formula unit, has a gap that is 0.11 eV narrower.", "Without a U, the gap in r²SCAN of a compound with moments on an open d shell can be several times too narrow.", "The ground state leaves out spin–orbit coupling, which is strong on Ru, and can change or remove the moments, and with them the order and any gap."]}, "run_times": {"this_property": ["HSE06 single point with band energies (36 atoms, 12 k-points, bands at 8 k-points, spin-polarised): 2.3 min on 32 vCPUs (AMD EPYC).", "r²SCAN single point with independent-particle optics (36 atoms, 48 k-points, 24-point k-mesh for the optics, 328 bands, k·p interpolation between the k-points, spin-polarised): 3.6 min on 16 vCPUs (AMD EPYC).", "r²SCAN single point with independent-particle optics (36 atoms, 48 k-points, 1 k-point for the optics, 72 empty bands, spin-polarised): 2.4 min on 16 vCPUs (AMD EPYC).", "Together these used 2.8 vCPU-hours."]}}